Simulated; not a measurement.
{"formula": "La2Au4InAl3", "space_group": "P-4m2", "property": "relaxed structure and formation energy", "method": {"name": "r²SCAN", "program": "our DFT code", "known_error": "On alloys and other crystals with few anions or none in our tests, it missed measured formation enthalpies by 0.05 eV per atom and volumes by 1.5% on average. Its competing phases and elements may have used any of our builds. Put on one zero, their energies agreed within 0.13 meV per atom in nine of ten, but about one magnetic run in fifty ended in another state."}, "notes": ["A learned potential took the relaxation's first steps, and DFT finished it. No distortion of lower symmetry was looked for, except any that an order of spins or orbitals brings, so the crystal may be unstable against one.", "The values with spin–orbit coupling rest on a further run, with no atom moved. All the others leave it out. In our tests on six compounds, our DFT code and VASP differed by 0.01 eV per atom on average in the coupling's effect on the formation energy.", "The hull is built from a list of measured and predicted phases of these elements, in the same method. Most of those were relaxed by a learned potential and then loosely by DFT, which in a few left the potential's cell as it was.", "In our tests the cohesive energies of 22 transition metals missed by 0.4 eV per atom on average, and a compound carries its elements' errors in proportion.", "The states at the Fermi level are averaged over about 0.1 eV.", "A label such as Au1 counts that element's sites, in the structure's order.", "Our list of phases has no other structure of this formula, so none was compared."], "values": {"formation_energy_eV_per_atom": -0.788, "energy_above_hull_meV_per_atom": 20, "cohesive_energy_eV_per_atom": 4.26, "band_gap_eV": 0.0, "states_at_fermi_level_per_eV_per_atom": 0.55, "unenhanced_sommerfeld_coefficient_mJ_per_K2_per_mol_of_atoms": 1.3, "density_g_per_cm3": 9.68, "volume_Å3_per_atom": 21.63, "magnetic_order": "none", "formation_energy_with_spin_orbit_eV_per_atom": -0.817, "band_gap_with_spin_orbit_eV": 0.0, "states_at_fermi_level_with_spin_orbit_per_eV_per_atom": 0.53, "dimensions_of_bonding": 3, "is_polar": false, "nearest_neighbours_Å": {"Au–Al": 2.51, "Au–In": 2.72, "La–Au": 3.4}, "neighbours": {"La": "8 Au (4 at 3.40 and 4 at 3.44 Å), 6 Al (4 at 3.44 and 2 at 3.54 Å) and 2 In at 3.54 Å", "Au1 and Au2": "4 Al at 2.60 Å, 4 Au at 3.18 Å and 4 La at 3.44 Å [distorted cuboctahedron]", "Au3": "3 Al (1 at 2.51 and 2 at 2.72 Å), 2 In at 2.72 Å and 4 La at 3.40 Å", "In": "4 Au at 2.72 Å, 4 Al at 3.18 Å and 4 La at 3.54 Å [distorted cuboctahedron]", "Al1": "4 Au at 2.72 Å, 4 In at 3.18 Å and 4 La at 3.54 Å [distorted cuboctahedron]", "Al2": "5 Au (1 at 2.51 and 4 at 2.60 Å) and 4 La at 3.44 Å"}, "lowest_mixture_of_other_formulas": [{"formula": "LaAu2Al2", "space_group": "P4/nmm", "share_of_atoms": 0.5, "formation_energy_eV_per_atom": -0.83, "structure_is_by_analogy": true}, {"formula": "LaAu2InAl", "space_group": "P4/nmm", "share_of_atoms": 0.5, "formation_energy_eV_per_atom": -0.785, "structure_is_from": "OQMD"}], "energy_above_that_mixture_meV_per_atom": 20}, "structure": {"cell": {"a": 4.501, "c": 10.677}, "sites": [["La", "2g", 0, 0.5, 0.244], ["Au", "1a", 0, 0, 0], ["Au", "1b", 0.5, 0.5, 0], ["Au", "2g", 0, 0.5, 0.6437], ["In", "1c", 0.5, 0.5, 0.5], ["Al", "1d", 0, 0, 0.5], ["Al", "2g", 0, 0.5, 0.8786]], "relaxed_in": "r²SCAN", "before_relaxation": {"source": "a calculated one from the Alexandria database", "space_group": "P-4m2", "cell": {"a": 4.525, "c": 10.733}, "sites": [["La", "2g", 0, 0.5, 0.2419], ["Au", "1a", 0, 0, 0], ["Au", "1b", 0.5, 0.5, 0], ["Au", "2g", 0, 0.5, 0.6436], ["In", "1c", 0.5, 0.5, 0.5], ["Al", "1d", 0, 0, 0.5], ["Al", "2g", 0, 0.5, 0.8769]]}}, "notes_on_the_results": {"notes": ["The formation energy is relative to double hcp La, fcc Au, tetragonal In and fcc Al.", "No lower state came from starting with parallel or opposed spins."]}, "run_times": {"relaxation_and_ground_state": ["The learned potential PET-MAD, first guess at the structure, which DFT may not use (10 atoms): 11 s on 4 vCPUs (AMD EPYC).", "Our DFT code, r²SCAN single point, 9 runs: from 11 s (10 atoms, 144 k-points, light settings) to 59 s (20 atoms, 72 k-points, spin-polarised, light settings) on 4 vCPUs (AMD EPYC), summing to 4.2 min.", "Our DFT code, r²SCAN single point, 2 runs (20 atoms, 72 k-points, spin-polarised, light settings): 23 to 27 s each on 16 vCPUs (AMD EPYC).", "Our DFT code, r²SCAN relaxation (10 atoms, 192 k-points, 4 steps): 12 s on 16 vCPUs (AMD EPYC).", "Our DFT code, r²SCAN single point with band energies (10 atoms, 196 k-points, bands at 121 k-points): 15 s on 16 vCPUs (AMD EPYC).", "Our DFT code, r²SCAN single point with density of states (10 atoms, 147 k-points, 1,176-point k-mesh for the density of states): 12 s on 16 vCPUs (AMD EPYC).", "Our DFT code, r²SCAN+SOC single point with density of states (10 atoms, 147 k-points, 1,176-point k-mesh for the density of states): 38 s on 16 vCPUs (AMD EPYC).", "Together these used 52 vCPU-minutes."]}}